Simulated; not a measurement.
{"formula": "NiTiO3", "space_group": "R-3", "property": "core-level shift in X-ray photoemission", "of": {"line": "Ni 2p", "reference": "NiAl, in space group 221"}, "method": {"name": "r²SCAN without a U or spin–orbit coupling, with a core electron taken out of one atom in a supercell of 80 atoms, and the valence electrons relaxed (ΔSCF). Our own script subtracts the reference crystal's result", "program": "VASP 6.6.1, with our DFT code and pydefect 0.10.1 for a charged supercell's images", "known_error": "Our only tests on magnets were ten lines of Fe, Co, Ni, NiO, Co₃Sn₂S₂, CuBi₂O₄ and VN (to which r²SCAN gives moments), of which divalent Cu's lay 1.5 eV below the measured one, and the others from 0.7 below to 0.4 above, while in ionic oxides without moments most lines were about 1 eV too high."}, "notes": ["The hole leaves the supercell charged. The screening part includes a correction of +0.37 eV for its periodic images, with the electrons' permittivity of 5.4 to 6.3 that our DFT code gives in PBEsol+U.", "Counted from the valence band's top, as the known error's measurements of such crystals are too, a shift tells as much of that top as of the atom's charge. Counted from the Fermi level, as most spectra are, the line would lie higher by up to that top's real distance from the conduction band. The top is r²SCAN's, whose error differs between kinds of state, so a small shift between two crystals with unlike tops may be the functional's.", "A positive shift is a higher binding energy than the reference's. The initial-state part is from the level's depth in the ground state, and the screening part is positive where the hole is screened less well than in the reference. Satellites, vibrations and surfaces are left out.", "The level's depth is from the crystal's own cell, and the screening part from two runs of the supercell with the same settings, with the hole and without. There the hole's atom is a species of its own, and the others may have softer PAW files.", "The reference was calculated at its measured structure.", "The remaining notes are on the crystal's structure and ground state.", "In our tests on oxides of divalent Mn or Ni, the gap in r²SCAN with a U was mostly too narrow, by up to 1.8 eV.", "r²SCAN+U can choose the wrong magnetic order, or give one to a crystal that really has none."], "structure": {"cell": {"a": 5.042, "c": 13.798}, "sites": [["Ni", "6c", 0, 0, 0.1496], ["Ti", "6c", 0, 0, 0.356], ["O", "18f", 0.0157, 0.7015, 0.2533]], "relaxed_in": "r²SCAN+U (U = 2.4 eV on Ni and 1.4 eV on Ti)", "starting_structure": "a measured one from the Crystallography Open Database"}, "values": {"binding_energy_from_the_valence_band_top_eV": 853.29, "binding_energy_shift_eV": 0.49, "initial_state_part_eV": -0.8, "screening_part_eV": 1.29, "counted_from": "the valence band's top", "reference_counted_from": "the Fermi level"}, "ground_state": {"method": "r²SCAN+U", "program": "our DFT code", "energy_above_hull_meV_per_atom": 0, "magnetic_order": "antiferromagnetic"}, "notes_on_the_results": {"notes": ["The spins were started in the crystal's antiferromagnetic order, but without its U. The reference, NiAl, is calculated with no moments allowed, so any shift includes what the moments themselves do. The calculated moment on Ni, if it is real, would split the line into a multiplet. That is left out, since the level is averaged over both spins, so a spectrum's tallest peak may lie elsewhere. The hole changes its atom's valence moment from 1.6 to 0.8 μB. A real line then has satellites, and this is the energy of its best screened part."]}, "run_times": {"this_property": ["Our DFT code, PBEsol+U DFPT permittivity and Born charges with their ground state (20 atoms, 108 k-points, spin-polarised): 4.1 min on 16 vCPUs (AMD EPYC).", "pydefect, image-charge correction: 2 s on 4 vCPUs (AMD EPYC).", "Its runs, timed or not, include those on its reference."]}}